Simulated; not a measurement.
{"formula": "CaRuRhB2", "space_group": "I-4m2", "property": "relaxed structure and formation energy", "method": {"name": "r²SCAN", "program": "dft", "known_error": "On alloys and other crystals with few anions or none in our tests, it missed measured formation enthalpies by 0.05 eV per atom and volumes by 1.5% on average. Its competing phases and elements may have used any of our builds. Put on one zero, their energies agreed within 0.13 meV per atom in nine of ten, but about one magnetic run in fifty ended in another state."}, "notes": ["A learned potential took the relaxation's first steps, and DFT finished it. No distortion of lower symmetry was looked for, except any that an order of spins or orbitals brings, so the crystal may be unstable against one.", "The hull is built from a list of measured and predicted phases of these elements, in the same method. Most of those were relaxed by a learned potential and then loosely by DFT, which in a few left the potential's cell as it was.", "In our tests the cohesive energies of 22 transition metals missed by 0.4 eV per atom on average, and a compound carries its elements' errors in proportion.", "The states at the Fermi level are averaged over about 0.1 eV."], "structure": {"cell": {"a": 3.948, "c": 9.78}, "sites": [["Ca", "2a", 0, 0, 0], ["Ru", "2c", 0, 0.5, 0.25], ["Rh", "2d", 0, 0.5, 0.75], ["B", "4e", 0, 0, 0.3184]], "relaxed_in": "r²SCAN", "before_relaxation": {"source": "a calculated one from the Alexandria database", "space_group": "I-4m2", "cell": {"a": 3.978, "c": 9.797}, "sites": [["Ca", "2a", 0, 0, 0], ["Ru", "2c", 0, 0.5, 0.25], ["Rh", "2d", 0, 0.5, 0.75], ["B", "4e", 0, 0, 0.3183]]}}, "values": {"formation_energy_eV_per_atom": -0.535, "energy_above_hull_meV_per_atom": 42, "cohesive_energy_eV_per_atom": 5.78, "band_gap_eV": 0.0, "states_at_fermi_level_per_eV_per_atom": 0.33, "unenhanced_sommerfeld_coefficient_mJ_per_K2_per_mol_of_atoms": 0.77, "density_g_per_cm3": 5.79, "volume_Å3_per_atom": 15.25, "magnetic_order": "none", "dimensions_of_bonding": 3, "is_polar": false, "nearest_neighbours_Å": {"Rh–B": 2.08, "Ru–B": 2.08, "Ca–B": 3.11}, "neighbours": {"Ca": "10 B (2 at 3.11 and 8 at 3.31 Å), 4 Ru at 3.14 Å, 4 Rh at 3.14 Å and 4 Ca at 3.95 Å", "Ru": "4 B at 2.08 Å, 4 Rh at 2.79 Å and 4 Ca at 3.14 Å", "Rh": "4 B at 2.08 Å, 4 Ru at 2.79 Å and 4 Ca at 3.14 Å", "B": "2 Ru at 2.08 Å, 2 Rh at 2.08 Å and 5 Ca (1 at 3.11 and 4 at 3.31 Å)"}, "shortest_distances_of_other_pairs_Å": {"Ru–Ru": 3.95, "Rh–Rh": 3.95}, "lowest_mixture_of_other_formulas": [{"formula": "CaRh2B2", "space_group": "Fddd", "share_of_atoms": 0.5, "formation_energy_eV_per_atom": -0.696, "structure_is_from": "the Materials Project"}, {"formula": "CaRu2B2", "space_group": "I4/mmm", "share_of_atoms": 0.5, "formation_energy_eV_per_atom": -0.421, "structure_is_from": "Alexandria"}], "energy_above_that_mixture_meV_per_atom": 23}, "notes_on_the_results": {"notes": ["The formation energy is relative to fcc Ca, hcp Ru, fcc Rh and α-rhombohedral B.", "The crystal lies 42 meV per atom above another structure of this formula, one from our own calculations in space group C2/c. That structure has a formation energy of −0.576 eV per atom and 14.4 Å³ per atom, and is listed with 10 atoms in its primitive cell. On its own mesh of k-points, that structure's gap is zero in r²SCAN.", "No lower state came from starting with parallel or opposed spins."]}, "run_times": {"relaxation_and_ground_state": ["The learned potential PET-MAD, first guess at the structure, which DFT may not use (5 atoms): 11 s on 4 vCPUs (Intel Xeon).", "r²SCAN single point, 9 runs: from 6 s (5 atoms, 400 k-points, light settings) to 20 s (10 atoms, 200 k-points, spin-polarised, light settings) on 4 vCPUs (AMD EPYC), summing to 98 s.", "r²SCAN single point (10 atoms, 288 k-points, spin-polarised, light settings): 14 s on 16 vCPUs (AMD EPYC).", "r²SCAN relaxation (5 atoms, 512 k-points, 5 steps): 14 s on 4 vCPUs (AMD EPYC).", "r²SCAN single point with band energies (5 atoms, 576 k-points, bands at 284 k-points): 13 s on 4 vCPUs (AMD EPYC).", "Together these used 13 vCPU-minutes."]}}